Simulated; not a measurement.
{"formula": "RbAg3SeS", "space_group": "C2/m", "property": "effective masses", "method": {"name": "r²SCAN without spin–orbit coupling or phonons, as the bare bands' conductivity masses, averaged over each edge's carriers at 300 K", "program": "The DFT code and BoltzTraP2 26.3.1"}, "notes": ["A carrier's mass is the harmonic mean over directions.", "The distance to the next band is the least at one k-point, among the states within 0.1 eV of the edge.", "The remaining notes are on the crystal's structure and ground state.", "r²SCAN puts Cu's and Ag's filled d levels too high, so such a compound's gap is typically 0.6 to 1.1 eV too narrow, and can close."], "caution": "Some of these results are doubtful; see the notes after them.", "structure": {"cell": {"a": 16.489, "b": 4.31, "c": 8.896, "beta": 113.82}, "sites": [["Rb", "4i", 0.128, 0, 0.0443], ["Ag", "4i", 0.0558, 0, 0.4004], ["Ag", "4i", 0.3132, 0, 0.5614], ["Ag", "4i", 0.4102, 0, 0.3493], ["Se", "4i", 0.1998, 0, 0.7014], ["S", "4i", 0.4783, 0, 0.7748]], "relaxed_in": "r²SCAN", "starting_structure": "a calculated one, made by putting other elements into a structure from the Materials Project or the Crystallography Open Database and relaxing it with the learned potential PET-OMat"}, "values": {"electron_mass_mₑ": 0.21, "electron_masses_by_direction_mₑ": {"along b": 0.18, "at 14° from c": 0.22, "at 14° from the normal to the bc plane": 0.24}, "electron_density_of_states_mass_mₑ": 0.2, "effective_density_of_conduction_states_at_300_K_per_cm3": 2.2e+18, "conduction_bottom_at": "Γ", "distance_to_the_next_conduction_band_eV": 1.32, "hole_mass_mₑ": 0.62, "hole_masses_by_direction_mₑ": {"along b": 0.23, "at 9° from the normal to the bc plane": 3.7, "at 9° from c": 8.9}, "hole_density_of_states_mass_mₑ": 2.2, "effective_density_of_valence_states_at_300_K_per_cm3": 8.2e+19, "valence_top_at": "Γ", "distance_to_the_next_valence_band_eV": 0.05}, "ground_state": {"method": "r²SCAN", "program": "dft", "energy_above_hull_meV_per_atom": 0, "magnetic_order": "none"}, "notes_on_the_results": {"notes": ["The gap of these bands, 0.43 eV, is well under HSE06's with spin–orbit coupling, 0.91, so a light band's mass is probably too light."], "on_the_method": {"known_error": "These bands' gap is far from HSE06's, which our tests don't cover, and a light band's mass can then be off by a factor of two or more."}}, "run_times": {"this_property": ["r²SCAN single point with band energies, 6 runs (12 atoms, 80 k-points): from 19 s (bands at 58 k-points) to 37 s (bands at 257 k-points) on 16 vCPUs (Intel Xeon), summing to 2.9 min.", "r²SCAN single point with band energies (12 atoms, 80 k-points, bands at 1 k-point): 29 s on 4 vCPUs (Intel Xeon).", "BoltzTraP2, band interpolation and Boltzmann transport (12 atoms, 4 bands, 707 irreducible k-points): 34 s on 4 vCPUs (AMD EPYC).", "Together these used 50 vCPU-minutes."]}}